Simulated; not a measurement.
{"formula": "Ca2AuTe", "space_group": "Cmcm", "property": "band gap", "method": {"name": "HSE06, without phonons or spin–orbit coupling, but for the values that name the coupling", "program": "dft", "known_error": "In our tests HSE06 closed several narrow gaps, of up to 0.3 eV, and an optical one of 0.75 eV. A zero can also be false where the real crystal has a lower symmetry."}, "notes": ["The calculation keeps the crystal's symmetry, so it could miss a gap that needs orbitals or charges to order, or atoms to pair."], "values": {"band_gap_eV": 0.0, "band_gap_with_spin_orbit_eV": 0.0}, "structure": {"cell": {"a": 4.285, "b": 23.753, "c": 4.505}, "sites": [["Ca", "4c", 0, 0.0607, 0.25], ["Ca", "4c", 0, 0.3253, 0.25], ["Au", "4c", 0, 0.4633, 0.25], ["Te", "4c", 0, 0.1893, 0.25]], "relaxed_in": "r²SCAN+rVV10", "starting_structure": "a calculated one from the Alexandria database"}, "ground_state": {"method": "r²SCAN+rVV10", "program": "dft", "energy_above_hull_meV_per_atom": 92, "band_gap_eV": 0.0, "band_gap_with_spin_orbit_eV": 0.0, "magnetic_order": "none"}, "notes_on_the_results": {"notes": ["When HSE06 is made self-consistent with spin–orbit coupling, there is still no gap."]}, "run_times": {"this_property": ["HSE06 single point with band energies (8 atoms, 100 k-points, bands at 8 k-points): 27 s on 16 vCPUs (Intel Xeon).", "r²SCAN+SOC single point with band energies (8 atoms, 160 k-points, with a search for the band edges over many further k-points): 14 s on 16 vCPUs (Intel Xeon).", "HSE06+SOC single point with band energies (8 atoms, 100 k-points, bands at 3 k-points): 4.2 min on 32 vCPUs (Intel Xeon).", "r²SCAN single point, 2 runs (8 atoms): 5 s (48 k-points) and 29 s (432 k-points) on 4 vCPUs.", "r²SCAN single point with band energies (8 atoms, 243 k-points, bands at 198 k-points): 7 s on 16 vCPUs (AMD EPYC).", "Together these used 2.5 vCPU-hours."]}}